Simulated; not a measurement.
{"formula": "CuPdO2", "space_group": "Pmmm", "property": "relaxed structure and formation energy", "method": {"name": "r²SCAN", "program": "dft", "known_error": "On oxides and halides in our tests, it missed measured formation enthalpies by 0.07 eV per atom and volumes by 1% on average. Its competing phases and elements may have used any of our builds. Put on one zero, their energies agreed within 0.13 meV per atom in nine of ten, but about one magnetic run in fifty ended in another state."}, "notes": ["A learned potential took the relaxation's first steps, and DFT finished it. No distortion of lower symmetry was looked for, except any that an order of spins or orbitals brings, so the crystal may be unstable against one.", "The hull is built from a list of measured and predicted phases of these elements, in the same method. Most of those were relaxed by a learned potential and then loosely by DFT, which in a few left the potential's cell as it was.", "In our tests the cohesive energies of 22 transition metals missed by 0.4 eV per atom on average, and a compound carries its elements' errors in proportion.", "The states at the Fermi level are averaged over about 0.1 eV.", "The formation energy is relative to fcc Cu, fcc Pd (ferromagnetic in r²SCAN, unlike the real metal; the moments lower that metal by about 10 meV per Pd atom) and O₂ molecules.", "The relaxed crystal is itself among the listed phases, one from the Materials Project.", "r²SCAN binds monovalent Cu in oxides too weakly against divalent Cu and the metal, by about 0.1 eV for each Cu atom in our test against measurement. So it makes Cu₂O unstable against CuO and Cu, though the real one is stable.", "Without a U, r²SCAN can turn an insulating oxide or halide with moments into a metal.", "r²SCAN can give a metal moments that are too large, or that the real one lacks, and can choose the wrong order."], "structure": {"cell": {"a": 2.947, "b": 3.022, "c": 5.241}, "sites": [["Cu", "1a", 0, 0, 0], ["Pd", "1h", 0.5, 0.5, 0.5], ["O", "2s", 0.5, 0, 0.2399]], "relaxed_in": "r²SCAN", "before_relaxation": {"source": "a calculated one from the Open Quantum Materials Database", "space_group": "Pmmm", "cell": {"a": 2.934, "b": 3.038, "c": 5.272}, "sites": [["Cu", "1a", 0, 0, 0], ["Pd", "1h", 0.5, 0.5, 0.5], ["O", "2s", 0.5, 0, 0.2413]]}}, "values": {"formation_energy_eV_per_atom": -0.664, "energy_above_hull_meV_per_atom": 47, "cohesive_energy_eV_per_atom": 4.08, "band_gap_eV": 0.0, "states_at_fermi_level_per_eV_per_atom": 0.28, "unenhanced_sommerfeld_coefficient_mJ_per_K2_per_mol_of_atoms": 0.66, "density_g_per_cm3": 7.19, "volume_Å3_per_atom": 11.67, "magnetic_order": "antiferromagnetic", "kind_of_order_is_decided_in_this_method": true, "net_moment_μB_per_formula_unit": 0.0, "dimensions_of_bonding": 3, "is_polar": false, "nearest_neighbours_Å": {"Cu–O": 1.94, "Pd–O": 2.03}, "neighbours": {"Cu": "4 O at 1.94 Å [CuO₄ square, angles 81 to 99°]", "Pd": "4 O at 2.03 Å and 4 Pd (2 at 2.95 and 2 at 3.02 Å) [PdO₄ square, angles 84 to 96°]", "O": "2 Cu at 1.94 Å and 2 Pd at 2.03 Å"}, "shortest_distances_of_other_pairs_Å": {"Cu–Cu": 2.95, "Cu–Pd": 3.36}, "lowest_mixture_of_other_formulas": [{"formula": "CuO", "space_group": "C2/c", "share_of_atoms": 0.5, "formation_energy_eV_per_atom": -0.771, "structure_is_from": "the Materials Project"}, {"formula": "PdO", "space_group": "P4_2/mmc", "share_of_atoms": 0.5, "formation_energy_eV_per_atom": -0.586, "structure_is_from": "the Materials Project"}], "energy_above_that_mixture_meV_per_atom": 14}, "notes_on_the_results": {"notes": ["Through its 4 O, Cu shares edges with 2 Cu, and corners with 8 Pd. Through its 4 O, Pd shares edges with 2 Pd, and corners with 8 Cu.", "The crystal lies 47 meV per atom above another structure of this formula, one from the Materials Project in space group Pmna. That structure has a formation energy of −0.711 eV per atom and 11.6 Å³ per atom, and is listed with 8 atoms in its primitive cell. On its own mesh of k-points, that structure's gap is 0.9 eV in r²SCAN (a full calculation may find another magnetic order, and a gap that differs by about 1 eV).", "It has no gap, as the valence and conduction bands overlap, by at least 0.46 eV."]}, "run_times": {"relaxation_and_ground_state": ["The learned potential PET-MAD, first guess at the structure, which DFT may not use (4 atoms): 9 s on 4 vCPUs (Intel Xeon).", "r²SCAN single point, 15 runs: from 6 s (4 atoms, 392 k-points, light settings) to 16 s (8 atoms, 180 k-points, spin-polarised, light settings) on 4 vCPUs (Intel Xeon), summing to 2.8 min.", "r²SCAN single point (8 atoms, 2,304 k-points, spin-polarised): 14 s on 16 vCPUs (AMD EPYC).", "r²SCAN relaxation, 4 runs (spin-polarised, 5 steps): from 10 s (8 atoms, 400 k-points) to 16 s (4 atoms, 4,608 k-points) on 16 vCPUs, summing to 53 s.", "r²SCAN single point with band energies, 5 runs (8 atoms, 2,304 k-points, spin-polarised): from 12 s (bands at 19 k-points) to 56 s (bands at 370 k-points) on 16 vCPUs, summing to 2.7 min.", "Together these used 73 vCPU-minutes."]}}